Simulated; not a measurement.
{"formula": "Cs3Rb2NaCl6", "space_group": "C2/m", "property": "refractive index and optical absorption", "method": {"name": "r²SCAN+rVV10 by independent particles, moved to HSE06's gap, without excitons, local fields, phonons or spin–orbit coupling", "program": "dft", "known_error": "In our tests on 54 crystals with direct gaps over 1.2 eV, it missed the refractive index measured below the gap by 3% on average, while Abbe numbers were about a quarter too high, and absorption near the edge was often only half the measured."}, "notes": ["The onsets rest on HSE06's gap, which is too narrow in such halides, and leave out excitons, which lower a real edge and so take back part of that error. In our tests on five, that gap lay from 1.5 eV under the measured edge of absorption to 0.3 above it.", "The remaining notes are on the crystal's structure and ground state.", "The gap of a halide in r²SCAN+rVV10 is typically 25 to 35% too narrow, by our tests."], "values": {"refractive_index_at_long_wavelengths": 1.58, "electronic_permittivity": 2.5, "refractive_index_at_589_nm": 1.6, "birefringence_at_long_wavelengths": 0.003, "birefringence_at_589_nm": 0.003, "abbe_number": 49, "onset_of_direct_absorption_at_1_per_μm_eV": 6.2, "onset_above_band_gap_eV": 0.04, "onset_of_direct_absorption_at_10_per_μm_eV": 6.76, "direct_absorption_at_589_nm_per_μm": 0, "efficiency_of_an_ideal_solar_cell_0.5_μm_thick_by_direct_absorption_percent": 0.0}, "structure": {"cell": {"a": 8.017, "b": 13.804, "c": 8.132, "beta": 109.16}, "sites": [["Cs", "2a", 0, 0, 0], ["Cs", "4g", 0, 0.3253, 0], ["Rb", "4h", 0, 0.1648, 0.5], ["Na", "2d", 0, 0.5, 0.5], ["Cl", "4i", 0.2673, 0, 0.7274], ["Cl", "8j", 0.2244, 0.3467, 0.7158]], "relaxed_in": "r²SCAN+rVV10", "starting_structure": "a calculated one from the Alexandria database"}, "ground_state": {"method": "r²SCAN+rVV10", "program": "dft", "energy_above_hull_meV_per_atom": 53, "magnetic_order": "none"}, "notes_on_the_results": {"notes": ["Every transition is moved up by 0.81 eV, which makes the least direct gap 6.16 eV, as in HSE06. That is also its band gap.", "The transition across r²SCAN+rVV10's least direct gap, at Γ, is allowed: its Kane energy 2|p|²/m is 2.02 eV, as a mean over polarisations. Another strong transition lies only 0.04 eV higher, and isn't counted.", "The polarisations' onsets lie close together: their spread, from where one reaches 1 per μm to where all do, is 0.05 eV.", "Up to 13 eV, the mean ε₂, smoothed by 0.1 eV, has peaks of 2.8 at 9.0 eV, 3.3 at 10.6 eV and 2.7 at 11.8 eV."]}, "run_times": {"this_property": ["HSE06 single point with band energies (12 atoms, 18 k-points, bands at 7 k-points): 23 s on 16 vCPUs (Intel Xeon).", "r²SCAN+rVV10 single point with independent-particle optics (12 atoms, 36 k-points, 121 bands, k·p interpolation between the k-points): 88 s on 4 vCPUs (Intel Xeon).", "r²SCAN+rVV10 single point with independent-particle optics (12 atoms, 36 k-points, 1 k-point for the optics, 39 empty bands): 57 s on 4 vCPUs (Intel Xeon).", "Together these used 16 vCPU-minutes."]}}